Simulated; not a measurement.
{"material": "V₃Pt on F-terminated diamond(110)", "family": "contacts to diamond", "design": {"semiconductor": "diamond", "face": "(110)", "contact": "V3Pt", "termination": "F"}, "name": "V₃Pt on F-terminated diamond(110)", "semiconductor": "diamond", "semiconductor_face": "(110)", "contact": "V3Pt", "contact_structure": "relaxed from COD 1538794", "contact_space_group": "Pm-3n", "spin": "none, so any magnetic order is left out", "terminating_element": "F", "segregated_element": null, "method": "Periodic cells of alternating semiconductor and contact, each with two interfaces and its own orientation of the contact, which takes the strain. The learned potential PET-MAD chose each cell's endings and arrangement. Our DFT code then relaxed all but the semiconductor's middle in r²SCAN (PAW, 480 eV). A barrier joins r²SCAN's Fermi level to the bulk's HSE06 band edges through the electrostatic potential in that middle, with spin–orbit coupling in the valence edge. It and the interface energy are means of the cell's two interfaces. The interface energy is against the bulk semiconductor and the strained contact, whose strain energy is the learned potential's, at the chemical potentials given, which are in the middle of any range that is left free, and against the pure element for any added atoms. That with no reservoir has each cell at the potentials that favour it least, of those that the two crystals allow. A relaxation has settled once its forces are under 0.12 eV/Å and the next step promises under 0.03 eV, or once they are under 0.35 eV/Å and two steps have gained under 0.03 eV.", "check_against_measurements": {"summary": "This method failed its comparison with measurements on such contacts. Against published hole barriers of 38 contacts on bare or terminated diamond, it was 0.62 eV off (root mean square), and 0.31 eV too high on average. The difference between two contacts or terminations was 0.66 eV off, which ties with the 0.67 eV of predicting none. Compounds and interface energies are unchecked. That comparison came before terminated faces were made to keep their order, and a rerun of most of those cases was no better. The calculated gap is 5.30 eV, against a measured 5.47 (as quoted by Baumann and Nemanich, Journal of Applied Physics 83, 2072, 1998). So these values are this method's, and aren't known to be a real contact's.", "properties": {}}, "notes": ["the interface energy includes the added atoms' binding, against their own gas or crystal, so it can be negative", "every interface is clean and at 0 K; the search lets the outer 3 to 4 Å of each crystal mix, which for a reactive metal can take up most or all of the contact, as that may be only 11 Å thick", "the search is short and can miss the lowest arrangement, and the barriers have no image lowering or band bending", "the k-mesh is shifted to leave out the zone's centre, so states at a band's very edge aren't sampled; a negative barrier means that the Fermi level lies in the band, and its size is rough", "VASP supplied the band edges' small steps from the k-mesh to the true extrema, and the spin–orbit shift", "each face has one terminating atom for each of its outer atoms, and the search favoured arrangements that keep that layer on it under the contact"], "caution": "Some of these results are doubtful; see the notes after them.", "electron_barrier_eV": 0.53, "hole_barrier_eV": 4.77, "hse06_band_gap_eV": 5.3, "interface_energy_J_per_m2": -2.03, "interface_energy_with_no_reservoir_J_per_m2": -1.96, "values_are": "means over the cells", "cells_without_a_result": 0, "barrier_standard_error_eV": 0.31, "barrier_standard_error_is": "from these cells' scatter", "chemical_potentials_against_the_elements_eV": {"C": 0.0, "V": -0.32, "Pt": -0.97}, "cells": [{"contact_face": "(210)", "contact_strains_percent": [5.3, -0.1], "area_angstrom2": 53.8, "formula": "C180F24Pt11V30", "electron_barrier_eV": 0.83, "hole_barrier_eV": 4.46, "interface_energy_J_per_m2": -2.09, "k_mesh": [6, 4, 1], "largest_force_eV_per_angstrom": 0.256, "relaxation_settled": false, "thickest_mixed_layer_angstrom": 0.0, "contact_atoms": 41, "contact_atoms_over_3.6_angstrom_from_the_semiconductors": 41, "structure_from_the_learned_potential": {"lattice_angstrom": [[5.035, 0.0, 0.0], [0.0, 10.682, 0.0], [1.235, -4.829, 33.998]], "species": ["V", "Pt", "V", "V", "V", "V", "Pt", "V", "V", "Pt", "F", "F", "F", "F", "F", "F", "F", "F", "F", "F", "F", "F", "C", "C", "C", "C", "C", "C", "C", "C", "C", "C", "C", "C", "C", "C", "C", "C", "C", "C", "C", "C", "C", "C", "C", "C", "C", "C", "C", "C", "C", "C", "C", "C", "C", "C", "C", "C", "C", "C", "C", "C", "C", "C", "C", "C", "C", "C", "C", "C", "C", "C", "C", "C", "C", "C", "C", "C", "C", "C", "C", "C", "C", "C", "C", "C", "C", "C", "C", "C", "C", "C", "C", "C", "C", "C", "C", "C", "C", "C", "C", "C", "C", "C", "C", "C", "C", "C", "C", "C", "C", "C", "C", "C", "C", "C", "C", "C", "C", "C", "C", "C", "C", "C", "C", "C", "C", "C", "C", "C", "C", "C", "C", "C", "C", "C", "C", "C", "C", "C", "C", "C", "C", "C", "C", "C", "C", "C", "C", "C", "C", "C", "C", "C", "C", "C", "C", "C", "C", "C", "C", "C", "C", "C", "C", "C", "C", "C", "C", "C", "C", "C", "C", "C", "C", "C", "C", "C", "C", "C", "C", "C", "C", "C", "C", "C", "C", "C", "C", "C", "C", "C", "C", "C", "C", "C", "C", "C", "C", "C", "C", "C", "F", "F", "F", "F", "F", "F", "F", "F", "F", "F", "F", "F", "Pt", "V", "V", "V", "Pt", "V", "V", "V", "Pt", "V", "V", "V", "V", "Pt", "V", "V", "Pt", "V", "V", "V", "Pt", "V", "V", "V", "Pt", "V", "V", "V", "Pt", "V", "V"], "cartesian_positions_angstrom": [[0.012, 2.855, -15.111], [0.009, 7.159, -14.292], [5.042, 0.608, -13.95], [2.528, 7.667, -13.527], [1.38, 5.038, -13.508], [3.68, 5.035, -13.5], [2.523, 10.369, -13.47], [2.531, 2.326, -13.472], [5.041, 9.452, -12.904], [0.014, 2.913, -12.737], [1.28, 4.935, -10.725], [3.782, 8.49, -10.726], [1.265, 8.484, -10.724], [3.754, 4.937, -10.724], [0.02, 10.317, -10.665], [3.799, 1.361, -10.644], [1.208, 1.371, -10.636], [5.036, 6.778, -10.606], [2.52, 6.797, -10.58], [2.509, 3.194, -10.59], [2.528, 10.351, -10.604], [-0.012, 3.284, -10.466], [1.261, 8.933, -9.418], [3.78, 8.935, -9.417], [1.257, 5.369, -9.407], [3.775, 5.371, -9.405], [0.007, 9.767, -9.395], [-0.002, 6.207, -9.38], [2.519, 9.769, -9.38], [2.516, 6.203, -9.373], [3.769, 1.817, -9.354], [1.252, 1.821, -9.348], [2.51, 2.649, -9.347], [-0.007, 2.636, -9.283], [3.779, 7.991, -8.202], [1.26, 7.99, -8.203], [-0.005, 0.007, -8.188], [0.0, 7.13, -8.182], [1.259, 4.432, -8.184], [2.517, 7.127, -8.182], [3.777, 4.433, -8.183], [2.518, 3.574, -8.163], [2.516, 10.686, -8.168], [3.775, 0.869, -8.174], [1.257, 0.866, -8.175], [-0.004, 3.573, -8.137], [3.771, 8.894, -6.933], [1.256, 8.899, -6.932], [-0.006, 9.784, -6.928], [1.256, 5.342, -6.925], [3.78, 5.343, -6.925], [3.775, 1.777, -6.914], [0.003, 6.233, -6.918], [2.518, 6.228, -6.915], [2.52, 2.666, -6.913], [2.52, 9.788, -6.92], [1.26, 1.776, -6.909], [0.0, 2.668, -6.893], [3.775, 8.009, -5.67], [5.034, -0.006, -5.666], [-0.002, 7.12, -5.665], [1.259, 4.454, -5.665], [1.258, 8.01, -5.667], [1.258, 0.884, -5.662], [3.78, 4.453, -5.662], [3.777, 0.888, -5.661], [2.517, -0.006, -5.661], [2.518, 3.561, -5.664], [2.515, 7.118, -5.658], [5.038, 3.56, -5.646], [0.0, 6.236, -4.404], [2.518, 6.228, -4.403], [1.261, 8.903, -4.409], [5.039, 9.785, -4.41], [2.519, 9.788, -4.406], [3.778, 5.346, -4.408], [3.778, 8.902, -4.408], [1.256, 5.345, -4.409], [2.518, 2.671, -4.402], [3.78, 1.78, -4.403], [1.26, 1.775, -4.404], [5.04, 2.669, -4.394], [0.0, 7.121, -3.147], [3.777, 4.451, -3.147], [0.0, 0.0, -3.147], [3.777, 8.011, -3.147], [0.0, 3.561, -3.147], [3.777, 0.89, -3.147], [2.518, 7.121, -3.147], [1.259, 4.451, -3.147], [2.518, 0.0, -3.147], [1.259, 8.011, -3.147], [2.518, 3.561, -3.147], [1.259, 0.89, -3.147], [1.259, 8.902, -1.888], [0.0, 6.231, -1.888], [1.259, 1.78, -1.888], [0.0, 9.792, -1.888], [1.259, 5.341, -1.888], [0.0, 2.67, -1.888], [3.777, 8.902, -1.888], [2.518, 6.231, -1.888], [3.777, 1.78, -1.888], [2.518, 9.792, -1.888], [3.777, 5.341, -1.888], [2.518, 2.67, -1.888], [2.518, 0.0, -0.629], [1.259, 8.011, -0.629], [2.518, 3.561, -0.629], [1.259, 0.89, -0.629], [2.518, 7.121, -0.629], [1.259, 4.451, -0.629], [0.0, 0.0, -0.629], [3.777, 8.011, -0.629], [0.0, 3.561, -0.629], [3.777, 0.89, -0.629], [0.0, 7.121, -0.629], [3.777, 4.451, -0.629], [3.777, 1.78, 0.629], [2.518, 9.792, 0.629], [3.777, 5.341, 0.629], [2.518, 2.67, 0.629], [3.777, 8.902, 0.629], [2.518, 6.231, 0.629], [1.259, 1.78, 0.629], [0.0, 9.792, 0.629], [1.259, 5.341, 0.629], [0.0, 2.67, 0.629], [1.259, 8.902, 0.629], [0.0, 6.231, 0.629], [0.0, 3.561, 1.888], [3.777, 0.89, 1.888], [0.0, 7.121, 1.888], [3.777, 4.451, 1.888], [0.0, 0.0, 1.888], [3.777, 8.011, 1.888], [2.518, 3.561, 1.888], [1.259, 0.89, 1.888], [2.518, 7.121, 1.888], [1.259, 4.451, 1.888], [2.518, 0.0, 1.888], [1.259, 8.011, 1.888], [1.259, 5.341, 3.147], [0.0, 2.67, 3.147], [1.259, 8.902, 3.147], [0.0, 6.231, 3.147], [1.259, 1.78, 3.147], [0.0, 9.792, 3.147], [3.777, 5.341, 3.147], [2.518, 2.67, 3.147], [3.777, 8.902, 3.147], [2.518, 6.231, 3.147], [3.777, 1.78, 3.147], [2.518, 9.792, 3.147], [1.264, 8.008, 4.395], [3.781, 8.01, 4.4], [3.776, 0.896, 4.405], [1.257, 4.451, 4.409], [2.522, 7.122, 4.405], [-0.002, 0.005, 4.405], [2.518, 0.006, 4.405], [1.257, 0.893, 4.405], [5.039, 7.124, 4.408], [2.518, 3.564, 4.41], [3.775, 4.454, 4.404], [-0.004, 3.565, 4.409], [1.259, 8.9, 5.636], [2.515, 9.798, 5.655], [3.775, 8.902, 5.652], [0.002, 9.794, 5.655], [3.777, 5.338, 5.661], [3.775, 1.791, 5.663], [1.258, 5.334, 5.669], [5.037, 6.226, 5.665], [2.516, 6.225, 5.669], [2.516, 2.678, 5.676], [1.257, 1.789, 5.671], [-0.001, 2.679, 5.676], [1.254, 7.996, 6.878], [3.768, 7.994, 6.909], [2.518, 0.025, 6.92], [-0.001, 0.025, 6.916], [3.776, 4.441, 6.924], [3.778, 0.885, 6.912], [2.511, 7.134, 6.926], [1.258, 0.884, 6.928], [1.257, 4.44, 6.931], [5.029, 7.137, 6.925], [-0.001, 3.579, 6.95], [2.515, 3.579, 6.948], [1.262, 8.939, 8.022], [2.519, 9.754, 8.094], [0.002, 9.748, 8.086], [3.776, 8.928, 8.082], [3.78, 5.366, 8.114], [1.263, 5.368, 8.126], [3.77, 1.802, 8.116], [1.252, 1.808, 8.138], [0.003, 6.195, 8.139], [2.524, 6.196, 8.144], [-0.009, 2.633, 8.158], [2.514, 2.633, 8.157], [1.265, 8.29, 9.202], [3.79, 1.209, 9.333], [3.775, 8.373, 9.322], [3.774, 4.782, 9.332], [1.249, 4.803, 9.36], [2.476, 10.193, 9.387], [0.036, 10.207, 9.377], [1.263, 1.247, 9.41], [5.017, 6.623, 9.458], [2.516, 3.077, 9.467], [5.021, 3.083, 9.466], [2.546, 6.628, 9.464], [1.248, 8.664, 11.459], [1.245, 2.12, 11.631], [3.77, 9.244, 12.202], [4.9, 6.546, 12.215], [3.761, 1.205, 12.201], [2.623, 6.544, 12.224], [3.758, 3.906, 12.263], [1.247, 0.286, 12.677], [1.237, 4.428, 13.018], [1.247, 8.722, 13.837], [2.503, 2.33, 14.234], [-0.006, 2.325, 14.235], [3.76, 4.912, 14.198], [3.768, 7.638, 14.274], [3.769, 10.282, 14.226], [1.248, 6.55, 14.752], [1.25, 0.213, 15.327], [1.244, 4.414, 15.771], [3.767, 0.708, 16.338], [2.502, 8.714, 16.362], [3.765, 3.376, 16.363], [-0.003, 8.714, 16.362], [3.763, 6.042, 16.391], [1.246, 2.338, 16.953], [1.248, 6.536, 17.4], [1.245, 0.197, 17.972], [3.767, 7.148, 18.504], [2.503, 4.42, 18.49], [3.765, 9.79, 18.454], [-0.007, 4.423, 18.492], [3.765, 1.833, 18.529]]}, "structure_relaxed_in_r2scan": {"lattice_angstrom": [[5.035, 0.0, 0.0], [0.0, 10.682, 0.0], [1.246, -4.835, 35.753]], "species": ["V", "Pt", "V", "V", "V", "V", "Pt", "V", "V", "Pt", "F", "F", "F", "F", "F", "F", "F", "F", "F", "F", "F", "F", "C", "C", "C", "C", "C", "C", "C", "C", "C", "C", "C", "C", "C", "C", "C", "C", "C", "C", "C", "C", "C", "C", "C", "C", "C", "C", "C", "C", "C", "C", "C", "C", "C", "C", "C", "C", "C", "C", "C", "C", "C", "C", "C", "C", "C", "C", "C", "C", "C", "C", "C", "C", "C", "C", "C", "C", "C", "C", "C", "C", "C", "C", "C", "C", "C", "C", "C", "C", "C", "C", "C", "C", "C", "C", "C", "C", "C", "C", "C", "C", "C", "C", "C", "C", "C", "C", "C", "C", "C", "C", "C", "C", "C", "C", "C", "C", "C", "C", "C", "C", "C", "C", "C", "C", "C", "C", "C", "C", "C", "C", "C", "C", "C", "C", "C", "C", "C", "C", "C", "C", "C", "C", "C", "C", "C", "C", "C", "C", "C", "C", "C", "C", "C", "C", "C", "C", "C", "C", "C", "C", "C", "C", "C", "C", "C", "C", "C", "C", "C", "C", "C", "C", "C", "C", "C", "C", "C", "C", "C", "C", "C", "C", "C", "C", "C", "C", "C", "C", "C", "C", "C", "C", "C", "C", "C", "C", "C", "C", "C", "C", "F", "F", "F", "F", "F", "F", "F", "F", "F", "F", "F", "F", "Pt", "V", "V", "V", "Pt", "V", "V", "V", "Pt", "V", "V", "V", "V", "Pt", "V", "V", "Pt", "V", "V", "V", "Pt", "V", "V", "V", "Pt", "V", "V", "V", "Pt", "V", "V"], "cartesian_positions_angstrom": [[-0.003, 2.87, -15.976], [-0.004, 7.106, -15.279], [5.033, 0.688, -14.898], [2.513, 7.632, -14.495], [1.347, 5.014, -14.498], [3.688, 5.014, -14.493], [2.515, 10.31, -14.37], [2.515, 2.188, -14.344], [5.033, 9.373, -14.062], [0.0, 3.003, -13.518], [1.264, 4.863, -10.628], [3.776, 8.43, -10.629], [1.262, 8.431, -10.627], [3.776, 4.863, -10.628], [-0.002, 10.277, -10.624], [3.779, 1.308, -10.626], [1.262, 1.308, -10.627], [5.036, 6.712, -10.62], [2.517, 6.714, -10.621], [2.514, 3.153, -10.62], [2.517, 10.277, -10.618], [-0.002, 3.158, -10.617], [1.259, 8.93, -9.379], [3.776, 8.932, -9.381], [1.259, 5.365, -9.381], [3.777, 5.368, -9.382], [0.0, 9.767, -9.38], [0.001, 6.202, -9.379], [2.517, 9.767, -9.379], [2.517, 6.203, -9.379], [3.775, 1.808, -9.381], [1.26, 1.806, -9.381], [2.517, 2.644, -9.379], [0.0, 2.641, -9.374], [3.777, 7.999, -8.184], [1.259, 7.997, -8.182], [0.0, 0.013, -8.181], [-0.001, 7.133, -8.181], [1.258, 4.435, -8.181], [2.519, 7.134, -8.182], [3.775, 4.437, -8.182], [2.518, 3.572, -8.181], [2.518, 10.695, -8.18], [3.777, 0.879, -8.182], [1.259, 0.878, -8.18], [-0.002, 3.571, -8.18], [3.775, 8.902, -6.924], [1.258, 8.902, -6.924], [-0.001, 9.791, -6.924], [1.258, 5.341, -6.924], [3.775, 5.341, -6.924], [3.777, 1.779, -6.922], [-0.001, 6.23, -6.923], [2.517, 6.231, -6.924], [2.519, 2.669, -6.923], [2.517, 9.793, -6.922], [1.26, 1.781, -6.922], [0.0, 2.67, -6.922], [3.776, 8.012, -5.665], [5.037, -0.002, -5.665], [-0.001, 7.121, -5.665], [1.259, 4.452, -5.665], [1.259, 8.011, -5.667], [1.26, 0.89, -5.664], [3.776, 4.451, -5.664], [3.778, 0.89, -5.663], [2.518, -0.001, -5.664], [2.518, 3.56, -5.666], [2.518, 7.12, -5.665], [5.035, 3.56, -5.665], [0.0, 6.232, -4.406], [2.518, 6.232, -4.405], [1.257, 8.9, -4.406], [5.034, 9.792, -4.405], [2.516, 9.792, -4.405], [3.777, 5.342, -4.406], [3.775, 8.901, -4.406], [1.259, 5.341, -4.406], [2.519, 2.671, -4.406], [3.778, 1.78, -4.405], [1.26, 1.78, -4.405], [5.036, 2.672, -4.406], [0.0, 7.121, -3.147], [3.777, 4.451, -3.147], [0.0, 0.0, -3.147], [3.777, 8.011, -3.147], [0.0, 3.561, -3.147], [3.777, 0.89, -3.147], [2.518, 7.121, -3.147], [1.259, 4.451, -3.147], [2.518, 0.0, -3.147], [1.259, 8.011, -3.147], [2.518, 3.561, -3.147], [1.259, 0.89, -3.147], [1.259, 8.902, -1.888], [0.0, 6.231, -1.888], [1.259, 1.78, -1.888], [0.0, 9.792, -1.888], [1.259, 5.341, -1.888], [0.0, 2.67, -1.888], [3.777, 8.902, -1.888], [2.518, 6.231, -1.888], [3.777, 1.78, -1.888], [2.518, 9.792, -1.888], [3.777, 5.341, -1.888], [2.518, 2.67, -1.888], [2.518, 0.0, -0.629], [1.259, 8.011, -0.629], [2.518, 3.561, -0.629], [1.259, 0.89, -0.629], [2.518, 7.121, -0.629], [1.259, 4.451, -0.629], [0.0, 0.0, -0.629], [3.777, 8.011, -0.629], [0.0, 3.561, -0.629], [3.777, 0.89, -0.629], [0.0, 7.121, -0.629], [3.777, 4.451, -0.629], [3.777, 1.78, 0.629], [2.518, 9.792, 0.629], [3.777, 5.341, 0.629], [2.518, 2.67, 0.629], [3.777, 8.902, 0.629], [2.518, 6.231, 0.629], [1.259, 1.78, 0.629], [0.0, 9.792, 0.629], [1.259, 5.341, 0.629], [0.0, 2.67, 0.629], [1.259, 8.902, 0.629], [0.0, 6.231, 0.629], [0.0, 3.561, 1.888], [3.777, 0.89, 1.888], [0.0, 7.121, 1.888], [3.777, 4.451, 1.888], [0.0, 0.0, 1.888], [3.777, 8.011, 1.888], [2.518, 3.561, 1.888], [1.259, 0.89, 1.888], [2.518, 7.121, 1.888], [1.259, 4.451, 1.888], [2.518, 0.0, 1.888], [1.259, 8.011, 1.888], [1.259, 5.341, 3.147], [0.0, 2.67, 3.147], [1.259, 8.902, 3.147], [0.0, 6.231, 3.147], [1.259, 1.78, 3.147], [0.0, 9.792, 3.147], [3.777, 5.341, 3.147], [2.518, 2.67, 3.147], [3.777, 8.902, 3.147], [2.518, 6.231, 3.147], [3.777, 1.78, 3.147], [2.518, 9.792, 3.147], [1.258, 8.012, 4.405], [3.776, 8.012, 4.406], [3.777, 0.891, 4.405], [1.258, 4.451, 4.406], [2.517, 7.122, 4.406], [0.0, -0.0, 4.406], [2.518, 0.0, 4.406], [1.259, 0.891, 4.405], [5.035, 7.121, 4.406], [2.517, 3.561, 4.407], [3.776, 4.451, 4.406], [-0.0, 3.56, 4.407], [1.257, 8.901, 5.662], [2.516, 9.791, 5.664], [3.776, 8.902, 5.662], [-0.001, 9.792, 5.665], [3.775, 5.342, 5.662], [3.776, 1.781, 5.662], [1.257, 5.342, 5.663], [5.034, 6.232, 5.667], [2.516, 6.231, 5.666], [2.517, 2.67, 5.666], [1.258, 1.78, 5.664], [0.0, 2.67, 5.667], [1.256, 8.0, 6.918], [3.773, 8.001, 6.92], [2.517, 0.015, 6.924], [-0.001, 0.015, 6.925], [3.776, 4.44, 6.919], [3.776, 0.88, 6.92], [2.515, 7.136, 6.926], [1.258, 0.879, 6.924], [1.258, 4.44, 6.92], [5.032, 7.136, 6.927], [-0.0, 3.575, 6.928], [2.517, 3.575, 6.928], [1.258, 8.931, 8.107], [2.516, 9.765, 8.124], [-0.001, 9.764, 8.124], [3.775, 8.929, 8.115], [3.776, 5.364, 8.117], [1.258, 5.365, 8.119], [3.776, 1.803, 8.12], [1.258, 1.805, 8.124], [-0.001, 6.201, 8.127], [2.517, 6.2, 8.126], [-0.001, 2.64, 8.129], [2.518, 2.641, 8.13], [1.257, 8.394, 9.34], [3.775, 1.273, 9.349], [3.775, 8.41, 9.35], [3.775, 4.834, 9.348], [1.258, 4.833, 9.348], [2.515, 10.248, 9.378], [0.003, 10.246, 9.378], [1.258, 1.278, 9.362], [5.032, 6.679, 9.385], [2.522, 3.125, 9.386], [5.036, 3.125, 9.385], [2.519, 6.675, 9.384], [1.246, 8.542, 12.16], [1.244, 2.164, 12.631], [3.762, 9.36, 12.958], [4.934, 6.524, 13.115], [3.761, 1.245, 12.977], [2.594, 6.524, 13.116], [3.761, 3.909, 13.088], [1.244, 0.188, 13.506], [1.243, 4.421, 13.874], [1.244, 8.678, 14.596], [2.497, 2.296, 15.077], [-0.009, 2.295, 15.077], [3.761, 4.924, 15.05], [3.762, 7.65, 15.104], [3.762, 10.255, 15.038], [1.244, 6.56, 15.587], [1.244, 0.149, 16.121], [1.244, 4.399, 16.659], [3.762, 0.673, 17.14], [2.49, 8.696, 17.185], [3.762, 3.357, 17.177], [-0.0, 8.696, 17.184], [3.762, 6.035, 17.22], [1.244, 2.316, 17.695], [1.244, 6.563, 18.242], [1.244, 0.145, 18.772], [3.761, 7.143, 19.322], [2.496, 4.416, 19.283], [3.763, 9.75, 19.265], [-0.01, 4.417, 19.282], [3.76, 1.79, 19.293]]}}, {"contact_face": "(110)", "contact_strains_percent": [5.3, 5.3], "area_angstrom2": 35.9, "formula": "C112F16Pt8V24", "electron_barrier_eV": 0.22, "hole_barrier_eV": 5.08, "interface_energy_J_per_m2": -1.98, "k_mesh": [6, 4, 1], "largest_force_eV_per_angstrom": 0.542, "relaxation_settled": false, "thickest_mixed_layer_angstrom": 0.0, "contact_atoms": 32, "contact_atoms_over_3.6_angstrom_from_the_semiconductors": 32, "structure_from_the_learned_potential": {"lattice_angstrom": [[5.035, 0.0, 0.0], [0.0, 7.121, 0.0], [1.238, 1.787, 34.562]], "species": ["V", "V", "V", "V", "Pt", "Pt", "V", "V", "V", "F", "F", "F", "F", "F", "F", "F", "F", "C", "C", "C", "C", "C", "C", "C", "C", "C", "C", "C", "C", "C", "C", "C", "C", "C", "C", "C", "C", "C", "C", "C", "C", "C", "C", "C", "C", "C", "C", "C", "C", "C", "C", "C", "C", "C", "C", "C", "C", "C", "C", "C", "C", "C", "C", "C", "C", "C", "C", "C", "C", "C", "C", "C", "C", "C", "C", "C", "C", "C", "C", "C", "C", "C", "C", "C", "C", "C", "C", "C", "C", "C", "C", "C", "C", "C", "C", "C", "C", "C", "C", "C", "C", "C", "C", "C", "C", "C", "C", "C", "C", "C", "C", "C", "C", "C", "C", "C", "C", "C", "C", "C", "C", "C", "C", "C", "C", "C", "C", "C", "C", "F", "F", "F", "F", "F", "F", "F", "F", "V", "V", "V", "Pt", "Pt", "V", "V", "V", "V", "V", "V", "Pt", "Pt", "V", "V", "V", "V", "V", "V", "Pt", "Pt", "V", "V"], "cartesian_positions_angstrom": [[3.788, 0.243, -14.08], [1.271, 0.244, -13.988], [4.987, 4.765, -13.172], [2.565, 2.844, -13.166], [5.006, 2.071, -12.421], [2.548, 5.542, -12.412], [4.951, 6.547, -11.824], [2.584, 1.064, -11.803], [1.224, 3.819, -11.189], [5.045, 6.756, -9.485], [2.531, 3.18, -9.471], [2.52, 6.718, -9.437], [0.0, 3.166, -9.45], [1.239, 5.024, -9.329], [3.756, 1.464, -9.334], [1.255, 1.468, -9.314], [3.798, 5.028, -9.308], [5.031, 0.041, -8.139], [2.518, 0.036, -8.125], [2.52, 3.596, -8.123], [0.006, 3.602, -8.114], [3.77, 0.864, -8.11], [3.781, 4.427, -8.099], [1.262, 4.422, -8.087], [1.26, 0.864, -8.098], [0.002, 6.211, -6.938], [2.519, 2.639, -6.932], [0.003, 2.644, -6.927], [2.529, 6.21, -6.928], [3.78, 1.782, -6.914], [1.26, 1.783, -6.906], [1.263, 5.357, -6.908], [3.786, 5.342, -6.909], [5.04, -0.006, -5.668], [2.523, -0.006, -5.663], [1.264, 0.88, -5.657], [2.519, 3.553, -5.666], [3.781, 0.881, -5.656], [0.002, 3.558, -5.662], [3.778, 4.444, -5.655], [1.261, 4.442, -5.658], [5.035, 6.227, -4.407], [2.518, 2.664, -4.405], [2.522, 6.225, -4.402], [0.0, 2.665, -4.404], [3.777, 1.78, -4.406], [3.781, 5.338, -4.405], [1.26, 1.779, -4.407], [1.259, 5.342, -4.405], [0.0, 0.0, -3.147], [3.777, 4.451, -3.147], [0.0, 3.561, -3.147], [3.777, 0.89, -3.147], [2.518, 0.0, -3.147], [1.259, 4.451, -3.147], [2.518, 3.561, -3.147], [1.259, 0.89, -3.147], [1.259, 1.78, -1.888], [0.0, 6.231, -1.888], [1.259, 5.341, -1.888], [0.0, 2.67, -1.888], [3.777, 1.78, -1.888], [2.518, 6.231, -1.888], [3.777, 5.341, -1.888], [2.518, 2.67, -1.888], [2.518, 3.561, -0.629], [1.259, 0.89, -0.629], [2.518, 0.0, -0.629], [1.259, 4.451, -0.629], [0.0, 3.561, -0.629], [3.777, 0.89, -0.629], [0.0, 0.0, -0.629], [3.777, 4.451, -0.629], [3.777, 5.341, 0.629], [2.518, 2.67, 0.629], [3.777, 1.78, 0.629], [2.518, 6.231, 0.629], [1.259, 5.341, 0.629], [0.0, 2.67, 0.629], [1.259, 1.78, 0.629], [0.0, 6.231, 0.629], [0.0, 0.0, 1.888], [3.777, 4.451, 1.888], [0.0, 3.561, 1.888], [3.777, 0.89, 1.888], [2.518, 0.0, 1.888], [1.259, 4.451, 1.888], [2.518, 3.561, 1.888], [1.259, 0.89, 1.888], [1.259, 1.78, 3.147], [0.0, 6.231, 3.147], [1.259, 5.341, 3.147], [0.0, 2.67, 3.147], [3.777, 1.78, 3.147], [2.518, 6.231, 3.147], [3.777, 5.341, 3.147], [2.518, 2.67, 3.147], [3.78, 4.452, 4.403], [0.001, 3.561, 4.404], [2.522, 0.006, 4.406], [1.26, 4.447, 4.407], [1.259, 0.89, 4.407], [0.005, -0.003, 4.401], [2.523, 3.565, 4.404], [3.786, 0.885, 4.406], [0.003, 6.227, 5.656], [2.52, 2.669, 5.652], [3.776, 5.341, 5.666], [1.262, 1.779, 5.669], [0.004, 2.667, 5.659], [2.518, 6.229, 5.66], [1.263, 5.338, 5.67], [3.781, 1.777, 5.667], [-0.001, 0.008, 6.909], [2.52, 3.561, 6.911], [5.033, 3.567, 6.917], [1.262, 0.871, 6.929], [3.774, 4.427, 6.932], [2.522, 0.012, 6.914], [1.26, 4.422, 6.938], [3.779, 0.871, 6.944], [5.035, 6.211, 8.096], [2.522, 6.203, 8.09], [2.52, 2.642, 8.104], [3.776, 5.378, 8.117], [0.009, 2.645, 8.116], [1.262, 1.81, 8.136], [1.262, 5.382, 8.129], [3.782, 1.824, 8.142], [-0.016, 6.819, 9.301], [2.524, 3.256, 9.32], [0.014, 3.259, 9.333], [2.536, 6.826, 9.333], [3.785, 4.958, 9.461], [1.268, 1.386, 9.455], [3.788, 1.425, 9.496], [1.254, 4.972, 9.487], [2.55, 5.618, 11.196], [1.198, 2.84, 11.803], [3.865, 1.22, 11.815], [1.218, 0.208, 12.412], [3.792, 3.851, 12.421], [1.198, 4.631, 13.165], [3.813, 6.547, 13.172], [2.506, 2.024, 13.988], [5.026, 2.033, 14.077], [3.756, 4.698, 14.85], [1.251, 6.483, 14.842], [1.263, 3.818, 15.657], [3.749, 0.245, 15.663], [3.768, 2.914, 16.454], [1.242, 1.149, 16.457], [5.026, 5.59, 17.281], [2.506, 5.59, 17.281], [3.767, 1.148, 18.109], [1.238, 2.915, 18.108], [1.261, 0.244, 18.901], [3.748, 3.82, 18.903], [3.753, 6.484, 19.722], [1.251, 4.701, 19.716]]}, "structure_relaxed_in_r2scan": {"lattice_angstrom": [[5.035, 0.0, 0.0], [0.0, 7.121, 0.0], [1.287, 1.758, 36.048]], "species": ["V", "V", "V", "V", "Pt", "Pt", "V", "V", "V", "F", "F", "F", "F", "F", "F", "F", "F", "C", "C", "C", "C", "C", "C", "C", "C", "C", "C", "C", "C", "C", "C", "C", "C", "C", "C", "C", "C", "C", "C", "C", "C", "C", "C", "C", "C", "C", "C", "C", "C", "C", "C", "C", "C", "C", "C", "C", "C", "C", "C", "C", "C", "C", "C", "C", "C", "C", "C", "C", "C", "C", "C", "C", "C", "C", "C", "C", "C", "C", "C", "C", "C", "C", "C", "C", "C", "C", "C", "C", "C", "C", "C", "C", "C", "C", "C", "C", "C", "C", "C", "C", "C", "C", "C", "C", "C", "C", "C", "C", "C", "C", "C", "C", "C", "C", "C", "C", "C", "C", "C", "C", "C", "C", "C", "C", "C", "C", "C", "C", "C", "F", "F", "F", "F", "F", "F", "F", "F", "V", "V", "V", "Pt", "Pt", "V", "V", "V", "V", "V", "V", "Pt", "Pt", "V", "V", "V", "V", "V", "V", "Pt", "Pt", "V", "V"], "cartesian_positions_angstrom": [[3.759, 0.307, -14.891], [1.244, 0.312, -14.819], [4.987, 4.738, -14.05], [2.532, 2.999, -14.039], [4.963, 2.074, -13.212], [2.547, 5.661, -13.214], [4.935, 6.566, -12.729], [2.553, 1.164, -12.727], [1.215, 3.886, -12.183], [5.04, 6.619, -9.347], [2.521, 3.064, -9.346], [2.499, 6.609, -9.339], [-0.006, 3.055, -9.349], [1.264, 4.893, -9.402], [3.784, 1.316, -9.393], [1.254, 1.328, -9.388], [3.782, 4.89, -9.391], [5.035, 0.024, -8.115], [2.515, 0.024, -8.11], [2.52, 3.586, -8.107], [0.002, 3.584, -8.113], [3.775, 0.856, -8.125], [3.779, 4.419, -8.129], [1.26, 4.417, -8.131], [1.258, 0.858, -8.124], [-0.001, 6.223, -6.917], [2.517, 2.658, -6.916], [0.0, 2.658, -6.918], [2.519, 6.219, -6.916], [3.776, 1.793, -6.926], [1.258, 1.792, -6.924], [1.259, 5.357, -6.93], [3.777, 5.354, -6.926], [5.036, 0.0, -5.661], [2.517, 0.001, -5.661], [1.259, 0.889, -5.662], [2.518, 3.561, -5.66], [3.776, 0.888, -5.664], [0.0, 3.563, -5.662], [3.776, 4.45, -5.664], [1.26, 4.45, -5.666], [5.036, 6.232, -4.406], [2.518, 2.67, -4.405], [2.518, 6.232, -4.406], [-0.0, 2.672, -4.406], [3.778, 1.78, -4.405], [3.776, 5.342, -4.405], [1.258, 1.782, -4.404], [1.26, 5.342, -4.406], [0.0, 0.0, -3.147], [3.777, 4.451, -3.147], [0.0, 3.561, -3.147], [3.777, 0.89, -3.147], [2.518, 0.0, -3.147], [1.259, 4.451, -3.147], [2.518, 3.561, -3.147], [1.259, 0.89, -3.147], [1.259, 1.78, -1.888], [0.0, 6.231, -1.888], [1.259, 5.341, -1.888], [0.0, 2.67, -1.888], [3.777, 1.78, -1.888], [2.518, 6.231, -1.888], [3.777, 5.341, -1.888], [2.518, 2.67, -1.888], [2.518, 3.561, -0.629], [1.259, 0.89, -0.629], [2.518, 0.0, -0.629], [1.259, 4.451, -0.629], [0.0, 3.561, -0.629], [3.777, 0.89, -0.629], [0.0, 0.0, -0.629], [3.777, 4.451, -0.629], [3.777, 5.341, 0.629], [2.518, 2.67, 0.629], [3.777, 1.78, 0.629], [2.518, 6.231, 0.629], [1.259, 5.341, 0.629], [0.0, 2.67, 0.629], [1.259, 1.78, 0.629], [0.0, 6.231, 0.629], [0.0, 0.0, 1.888], [3.777, 4.451, 1.888], [0.0, 3.561, 1.888], [3.777, 0.89, 1.888], [2.518, 0.0, 1.888], [1.259, 4.451, 1.888], [2.518, 3.561, 1.888], [1.259, 0.89, 1.888], [1.259, 1.78, 3.147], [0.0, 6.231, 3.147], [1.259, 5.341, 3.147], [0.0, 2.67, 3.147], [3.777, 1.78, 3.147], [2.518, 6.231, 3.147], [3.777, 5.341, 3.147], [2.518, 2.67, 3.147], [3.776, 4.45, 4.406], [0.0, 3.561, 4.405], [2.518, 0.001, 4.406], [1.26, 4.45, 4.406], [1.259, 0.89, 4.407], [0.0, -0.001, 4.405], [2.519, 3.56, 4.405], [3.778, 0.89, 4.408], [0.0, 6.23, 5.663], [2.518, 2.667, 5.661], [3.778, 5.342, 5.662], [1.259, 1.781, 5.662], [0.001, 2.67, 5.664], [2.519, 6.229, 5.662], [1.259, 5.342, 5.663], [3.778, 1.783, 5.663], [-0.0, 0.015, 6.92], [2.517, 3.574, 6.916], [5.034, 3.572, 6.922], [1.259, 0.878, 6.922], [3.776, 4.438, 6.924], [2.517, 0.013, 6.922], [1.258, 4.438, 6.924], [3.776, 0.878, 6.922], [5.036, 6.207, 8.12], [2.516, 6.199, 8.118], [2.515, 2.641, 8.107], [3.777, 5.37, 8.122], [-0.003, 2.644, 8.119], [1.255, 1.809, 8.118], [1.256, 5.37, 8.121], [3.774, 1.811, 8.118], [0.003, 6.734, 9.354], [2.513, 3.158, 9.349], [-0.004, 3.164, 9.359], [2.514, 6.71, 9.376], [3.79, 4.875, 9.384], [1.252, 1.305, 9.366], [3.781, 1.317, 9.373], [1.249, 4.87, 9.384], [2.571, 5.646, 11.95], [1.211, 2.909, 12.554], [3.896, 1.212, 12.549], [1.249, 0.281, 13.019], [3.833, 3.842, 13.021], [1.235, 4.761, 13.84], [3.836, 6.486, 13.845], [2.533, 2.068, 14.622], [5.054, 2.063, 14.686], [3.809, 4.743, 15.536], [1.264, 6.504, 15.536], [1.295, 3.824, 16.32], [3.768, 0.306, 16.323], [3.797, 2.94, 17.089], [1.263, 1.189, 17.087], [5.048, 5.627, 17.927], [2.53, 5.626, 17.922], [3.8, 1.193, 18.766], [1.26, 2.936, 18.763], [1.298, 0.302, 19.526], [3.761, 3.83, 19.531], [3.796, 6.511, 20.32], [1.258, 4.736, 20.319]]}}], "notes_on_the_results": {"notes": ["the relaxation of cells 1 and 2 stopped before it had settled, so those values aren't a fully relaxed interface's", "at electron barriers under 0.36 eV the Fermi level is inside r²SCAN's own conduction band, whose electrons may hold the barrier up", "the search could add or remove atoms at the chemical potentials given, as if from a reservoir, and the interface energy includes what that gained; had the two crystals been their only source, with pure elements left over, the same cells would give −1.96 J/m², or less if those elements reacted in turn"]}, "run_times": ["structure search with the learned potential PET-MAD, 2 runs (160 to 245 atoms): 1,094 to 2,253 s each on 16 vCPUs (AMD EPYC).", "r²SCAN relaxation in our DFT code, 2 runs (160 to 245 atoms): 880 to 1,691 s each on 16 vCPUs (Intel Xeon).", "r²SCAN single point in our DFT code, 2 runs (160 to 245 atoms): 941 to 1,326 s each on 16 vCPUs (AMD EPYC, Intel Xeon)."]}